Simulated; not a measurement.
{"formula": "Fe2Pt9Zn", "space_group": "P4/mmm", "property": "plasma frequency and Fermi velocity", "method": {"name": "r²SCAN", "program": "The DFT code and BoltzTraP2 26.3.1", "known_error": "In our tests on 28 metals, its plasma frequencies missed the measured ones by 13% in the median and were mostly too high, most of all in the magnets Fe and FeSn, at 1.7 and 2.6 times the measured."}, "notes": ["BoltzTraP2 interpolated the bands from 1836 irreducible k-points. The sums over the Fermi surface are at 300 K, without spin–orbit coupling. The plasma frequency is Drude's, unscreened. All electrons are taken to have one mean free path λ, which isn't calculated. Correlations that make electrons heavier are left out.", "These are the figures of the magnetic order that is given, and can change much with that order.", "The remaining notes are on the crystal's structure and ground state.", "r²SCAN can give a metal moments that are too large, or that the real one lacks, and can choose the wrong order."], "structure": {"cell": {"a": 3.883, "c": 11.678}, "sites": [["Fe", "2g", 0, 0, 0.3311], ["Pt", "1c", 0.5, 0.5, 0], ["Pt", "2e", 0, 0.5, 0.5], ["Pt", "2h", 0.5, 0.5, 0.3343], ["Pt", "4i", 0, 0.5, 0.1685], ["Zn", "1a", 0, 0, 0]], "relaxed_in": "r²SCAN", "starting_structure": "a calculated one from the Alexandria database"}, "values": {"plasma_frequency_eV": 4.02, "rms_fermi_velocity_1e5_m_per_s": 3.49, "resistivity_times_mean_free_path_1e-16_ohm_m2": 11.5, "lowest_plasma_frequency_eV": 3.72, "highest_plasma_frequency_eV": 4.17, "resistivity_times_mean_free_path_along_best_axis_1e-16_ohm_m2": 10.4, "resistivity_times_mean_free_path_along_worst_axis_1e-16_ohm_m2": 14.2}, "ground_state": {"method": "r²SCAN", "program": "dft", "energy_above_hull_meV_per_atom": 0, "magnetic_order": "antiferromagnetic"}, "notes_on_the_results": {"notes": ["The plasma frequency is 4.17 eV in the ab plane and 3.72 along c, with a root mean square of 4.02. On their own k-mesh, these sums have 0.75 states per eV and atom at the Fermi level.", "The resistivity times λ is 10.4 × 10⁻¹⁶ Ω m² in the ab plane and 14.2 along c, with a harmonic mean of 11.5."]}, "run_times": {"this_property": ["r²SCAN single point with band energies, 23 runs (24 atoms, 400 k-points, spin-polarised): from 50 s (bands at 50 k-points) to 3.1 min (bands at 236 k-points) on 16 vCPUs, summing to 51 min.", "BoltzTraP2, band interpolation and Boltzmann transport, 5 runs (24 atoms): from 5 s (28 bands, 50 irreducible k-points) to 28 s (30 bands, 1,836 irreducible k-points) on 4 vCPUs (AMD EPYC), summing to 54 s.", "Together these used 14 vCPU-hours."]}}